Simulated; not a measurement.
{"formula": "YAuGa3", "space_group": "I4mm", "property": "electric field gradients and quadrupole couplings", "method": {"name": "r²SCAN", "program": "dft", "known_error": "These runs use's own PAW data, which differ from the ground state's."}, "notes": ["The gradients are for atoms at rest. Vzz is the tensor's principal value of largest size. A coupling is the size of eQVzz/h, for the isotope's tabulated quadrupole moment Q (Stone, IAEA, INDC(NDS)-0833, 2021). A site's number counts its element's sites in the structure's order.", "Spin–orbit coupling is left out, which can move the gradients at and beside Au. In our tests it moved some heavy elements' by next to nothing, and Bi's in Bi₂Se₃ by over half."], "caution": "Some of these results are doubtful; see the notes after them.", "values": {"sites": {"Y": {"Vzz_1e21_V_per_m2": 5.18, "asymmetry": 0.0}, "Au": {"Vzz_1e21_V_per_m2": -10.7, "asymmetry": 0.0, "Vzz_axis": "along c (towards a neighbouring Ga)", "isotope": "197Au", "quadrupole_coupling_size_MHz": 142, "highest_NQR_line_MHz": 71.0}, "Ga1": {"Vzz_1e21_V_per_m2": -3.65, "asymmetry": 0.0, "isotope": "69Ga", "quadrupole_coupling_size_MHz": 15.1, "highest_NQR_line_MHz": 7.54}, "Ga2": {"Vzz_1e21_V_per_m2": -5.39, "asymmetry": 0.82, "isotope": "69Ga", "quadrupole_coupling_size_MHz": 22.3, "highest_NQR_line_MHz": 12.3}}}, "structure": {"cell": {"a": 4.138, "c": 11.166}, "sites": [["Y", "2a", 0, 0, 0], ["Au", "2a", 0, 0, 0.376], ["Ga", "2a", 0, 0, 0.5967], ["Ga", "4b", 0, 0.5, 0.2376]], "relaxed_in": "r²SCAN", "starting_structure": "a guess, made by putting other elements into another crystal's structure, and relaxing or resizing it with learned potentials"}, "ground_state": {"method": "r²SCAN", "program": "dft", "energy_above_hull_meV_per_atom": 0, "magnetic_order": "none"}, "notes_on_the_results": {"notes": ["By Löwdin's projections in the DFT code, Au's d orbitals hold 9.52 electrons, and dxy + dx²−y² − (dxz + dyz)/2 − dz² is +0.02, with z along the axis of Vzz. These counts move charge from anions to cations, so they compare only between sites with like neighbours, and to about 0.03 electron. A positive imbalance makes Vzz more positive, but uneven p orbitals, which aren't counted, often outweigh it.", "The gradient at Au is less sure than the known error says. Those of linear gold(I) were 11 to 38% too small, and those of square-planar gold(III) up to 1.9 mm/s off, most of all where the measured one is near zero.", "At Y, Ga1 and Ga2, a coarser mesh of k-points may change the gradient by up to a quarter, or by 0.04 × 10²¹ V/m² where it is small.", "Where the asymmetry is near 1, Vzz's sign and axis say little."]}, "run_times": {"this_property": ["r²SCAN single point with electric field gradients (5 atoms, 4,000 k-points): 60 s on 4 vCPUs (Intel Xeon).", "r²SCAN single point with electric field gradients on a coarser k-mesh as a check (5 atoms, 1,944 k-points): 48 s on 4 vCPUs (Intel Xeon).", "r²SCAN single point (5 atoms, 864 k-points): 17 s on 4 vCPUs (AMD EPYC).", "Together these used 8.3 vCPU-minutes."]}}